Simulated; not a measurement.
{"formula": "HgO", "space_group": "Pnma", "property": "Seebeck coefficient against doping and temperature", "of": {"carriers": "holes"}, "method": {"name": "Boltzmann equation at a constant relaxation time, on HSE06's bands with spin–orbit coupling, as our own script fitted them to its levels and r²SCAN's", "program": "The DFT code and BoltzTraP2 26.3.1"}, "notes": ["BoltzTraP2 interpolated the bands from 425 k-points that symmetry leaves distinct, and misses further points near the edges by about 1 meV.", "Each mass is that of one parabolic band with as many holes and the same conductivity or Seebeck coefficient.", "The values without an axis are for grains of all orientations side by side.", "While one sign of carrier conducts, the coefficient depends on how the relaxation time changes with energy, and not on its length. The second set of values has scattering in proportion to the density of states, which in doped crystals missed measurements by more, nearly always falling short, and sometimes had the wrong sign.", "Doping only moves the Fermi level in the static crystal's bands, which is crude at 10²¹ per cm³. Phonon drag and polarons are left out, and whether the crystal can be so doped or so heated isn't calculated.", "The remaining notes are on the crystal's structure and ground state.", "The gap in r²SCAN+rVV10 is typically 20 to 30% too narrow, by our tests."], "caution": "Some of these results are doubtful; see the notes after them.", "structure": {"cell": {"a": 6.642, "b": 5.484, "c": 3.519}, "sites": [["Hg", "4c", 0.1146, 0.25, 0.249], ["O", "4c", 0.3636, 0.25, 0.5857]], "relaxed_in": "r²SCAN+rVV10", "starting_structure": "a measured one from the Crystallography Open Database"}, "values": {"net_doping_per_cm3": [1e+18, 1e+19, 1e+20, 1e+21], "seebeck_coefficient_microvolt_per_K": {"300 K": [653, 455, 263, 109], "600 K": [753, 555, 359, 174], "900 K": [806, 608, 410, 219]}, "seebeck_coefficient_with_scattering_by_density_of_states_microvolt_per_K": {"300 K": [590, 393, 203, 67], "600 K": [690, 492, 297, 126], "900 K": [749, 551, 354, 170]}, "seebeck_coefficient_by_axis_microvolt_per_K": {"a": {"300 K": [652, 454, 262, 107], "600 K": [749, 551, 354, 168], "900 K": [795, 596, 399, 205]}, "b": {"300 K": [654, 456, 265, 113], "600 K": [758, 560, 364, 179], "900 K": [812, 614, 416, 225]}, "c": {"300 K": [649, 451, 254, 72], "600 K": [725, 527, 330, 148], "900 K": [803, 606, 409, 230]}}, "conductivity_over_relaxation_time_1e18_per_ohm_m_s": {"300 K": [0.021, 0.21, 2.1, 21], "600 K": [0.02, 0.2, 2.0, 20], "900 K": [0.019, 0.19, 1.9, 18]}, "conductivity_over_relaxation_time_by_axis_1e18_per_ohm_m_s": {"a": {"300 K": [0.021, 0.21, 2.0, 20], "600 K": [0.019, 0.19, 1.9, 18], "900 K": [0.017, 0.17, 1.7, 17]}, "b": {"300 K": [0.039, 0.39, 3.9, 38], "600 K": [0.038, 0.38, 3.8, 37], "900 K": [0.036, 0.36, 3.6, 36]}, "c": {"300 K": [0.0044, 0.044, 0.44, 3.7], "600 K": [0.0035, 0.035, 0.35, 2.9], "900 K": [0.003, 0.03, 0.3, 2.8]}}, "fermi_level_below_the_valence_band_top_eV": {"300 K": [-0.13, -0.07, -0.01, 0.1], "600 K": [-0.32, -0.2, -0.08, 0.07], "900 K": [-0.53, -0.35, -0.17, 0.03]}, "conductivity_mass_in_electron_masses": {"300 K": [1.3, 1.3, 1.3, 1.4], "600 K": [1.4, 1.4, 1.4, 1.4], "900 K": [1.5, 1.5, 1.5, 1.5]}, "seebeck_mass_in_electron_masses": {"300 K": [3.4, 3.5, 3.5, 4.0], "600 K": [3.7, 3.7, 3.8, 3.8], "900 K": [3.8, 3.8, 3.8, 3.8]}, "highest_power_factor_over_relaxation_time_1e10_W_per_m_K2_s": {"300 K": 24, "600 K": 59, "900 K": 88}, "doping_at_that_power_factor_per_cm3": {"300 K": 9e+20, "600 K": 1e+21, "900 K": 1e+21}, "seebeck_coefficient_at_that_power_factor_microvolt_per_K": {"300 K": 115, "600 K": 174, "900 K": 219}, "gap_of_these_bands_eV": 2.37}, "ground_state": {"method": "r²SCAN+rVV10", "program": "dft", "energy_above_hull_meV_per_atom": 0, "magnetic_order": "none"}, "notes_on_the_results": {"notes": ["The bands are r²SCAN's, corrected by a fit to HSE06's own levels at 42 k-points. Near the edges the fit misses a point that is left out of it by about 7 meV, on average.", "The bands have a gap of 2.37 eV, against a gap of 1.49 eV in r²SCAN with spin–orbit coupling.", "Within 0.3 eV of their top, the valence bands have maxima at a point near k = (0, 0.5, 0.16) (2 valleys), at a point near k = (0, 0.5, 0.15) (2 valleys, 0.08 eV lower) and at the zone-boundary point k = (0, 0.5, 0) (one valley, shared by 2 bands, 0.22 eV lower). Here k is in the reciprocal axes of the conventional cell. Valleys with a barrier of under 15 meV between them count as one.", "The highest power factor is sought among the dopings of 10¹⁷ to 10²¹ per cm³ that give the coefficient the carriers' own sign, and leave the Fermi level within 0.5 eV of the gap. At 600 and 900 K it is still rising at one of those limits."], "on_the_method": {"known_error": "In our only tests with gaps over 1 eV in r²SCAN, on three oxides and TiCoSb, whose gaps reach 2.2 eV, it fell short of all 14 measured coefficients, typically by a third."}}, "run_times": {"this_property": ["r²SCAN single point, 2 runs (8 atoms): 6 s (80 k-points) and 8 s (280 k-points) on 4 vCPUs (AMD EPYC).", "r²SCAN single point with band energies, 4 runs (8 atoms, 80 k-points): from 6 s (bands at 18 k-points) to 10 s (bands at 115 k-points) on 4 vCPUs (AMD EPYC), summing to 28 s.", "r²SCAN+SOC single point with band energies, 6 runs (8 atoms, 80 k-points): from 12 s (bands at 97 k-points) to 16 s (bands at 101 k-points) on 16 vCPUs (AMD EPYC), summing to 82 s.", "r²SCAN+SOC single point with band energies, 2 runs (8 atoms, 80 k-points): 11 s (bands at 5 k-points) and 13 s (bands at 12 k-points) on 4 vCPUs (AMD EPYC).", "Gaussian-process model of a hybrid's correction to the bands, 3 runs: 2 s each on 4 vCPUs (AMD EPYC), summing to 6 s.", "HSE06+SOC single point with band energies, 2 runs (8 atoms, 45 k-points, light settings): 69 s (bands at 18 k-points) and 71 s (bands at 12 k-points) on 16 vCPUs (AMD EPYC).", "BoltzTraP2, band interpolation and Boltzmann transport (8 atoms, 6 bands, 425 irreducible k-points): 4 s on 4 vCPUs (AMD EPYC).", "BoltzTraP2, band interpolation and search for valleys (8 atoms, 6 bands, 425 irreducible k-points): 3 s on 4 vCPUs (AMD EPYC).", "Together these used 64 vCPU-minutes."]}}